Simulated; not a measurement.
{"formula": "NaPd4As3", "space_group": "Imm2", "property": "band gap", "method": {"name": "HSE06, without phonons or spin–orbit coupling", "program": "dft", "known_error": "In our tests HSE06 closed several narrow gaps, of up to 0.3 eV, and an optical one of 0.75 eV. A zero can also be false where the real crystal has a lower symmetry."}, "values": {"band_gap_eV": 0.0}, "structure": {"cell": {"a": 3.706, "b": 12.255, "c": 6.252}, "sites": [["Na", "2a", 0, 0, 0], ["Pd", "4d", 0, 0.1207, 0.4259], ["Pd", "4d", 0, 0.3299, 0.2785], ["As", "2b", 0, 0.5, 0.0769], ["As", "4d", 0, 0.3028, 0.6718]], "relaxed_in": "r²SCAN", "starting_structure": "a calculated one, made by putting other elements into a structure from the Materials Project or the Crystallography Open Database and relaxing it with the learned potential PET-OMat"}, "ground_state": {"method": "r²SCAN", "program": "dft", "energy_above_hull_meV_per_atom": 36, "band_gap_eV": 0.0, "magnetic_order": "none"}, "run_times": {"this_property": ["HSE06 single point with band energies (8 atoms, 135 k-points, bands at 12 k-points): 56 s on 16 vCPUs (Intel Xeon)."]}}